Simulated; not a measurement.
{"formula": "KBa2P5", "space_group": "Cmc2_1", "property": "electric field gradients and quadrupole couplings", "method": {"name": "r²SCAN+rVV10", "program": "dft", "known_error": "In our tests on 74 crystals, 83 quadrupole couplings of various elements lay typically 10% from the measured ones, and within 25% four times in five, though small ones can be far off."}, "notes": ["The gradients are for atoms at rest. Vzz is the tensor's principal value of largest size. A coupling is the size of eQVzz/h, for the isotope's tabulated quadrupole moment Q (Stone, IAEA, INDC(NDS)-0833, 2021). A site's number counts its element's sites in the structure's order."], "caution": "Some of these results are doubtful; see the notes after them.", "structure": {"cell": {"a": 7.384, "b": 10.249, "c": 11.395}, "sites": [["K", "4a", 0, 0.2434, 0], ["Ba", "4a", 0, 0.1409, 0.3757], ["Ba", "4a", 0, 0.4077, 0.6677], ["P", "4a", 0, 0.0667, 0.6593], ["P", "8b", 0.1548, 0.4395, 0.3992], ["P", "8b", 0.2448, 0.1576, 0.7356]], "relaxed_in": "r²SCAN+rVV10", "starting_structure": "a guess, made by putting other elements into another crystal's structure, and relaxing or resizing it with learned potentials"}, "values": {"sites": {"K": {"Vzz_1e21_V_per_m2": 0.91, "asymmetry": 0.34, "Vzz_axis": "at 61° to its shortest bond (to P)", "isotope": "39K", "quadrupole_coupling_size_MHz": 1.32, "highest_NQR_line_MHz": 0.673}, "Ba1": {"Vzz_1e21_V_per_m2": 0.99, "asymmetry": 0.59, "isotope": "137Ba", "quadrupole_coupling_size_MHz": 5.63, "highest_NQR_line_MHz": 2.97}, "Ba2": {"Vzz_1e21_V_per_m2": -2.81, "asymmetry": 0.92, "isotope": "137Ba", "quadrupole_coupling_size_MHz": 16.0, "highest_NQR_line_MHz": 9.07}, "P1": {"Vzz_1e21_V_per_m2": -10.8, "asymmetry": 0.64}, "P2": {"Vzz_1e21_V_per_m2": -11.4, "asymmetry": 0.76}, "P3": {"Vzz_1e21_V_per_m2": -11.5, "asymmetry": 0.71}}}, "ground_state": {"method": "r²SCAN+rVV10", "program": "dft", "energy_above_hull_meV_per_atom": 7, "magnetic_order": "none"}, "notes_on_the_results": {"notes": ["Where the asymmetry is near 1, Vzz's sign and axis say little.", "The remaining notes are on the crystal's structure and ground state.", "At its size, the gap in r²SCAN+rVV10 is typically 20 to 40% too narrow, by our tests, and can be under half the real one."]}, "run_times": {"this_property": ["r²SCAN+rVV10 single point with electric field gradients (16 atoms, 108 k-points): 17 s on 16 vCPUs (Intel Xeon)."]}}